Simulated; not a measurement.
{"formula": "Cu2CdGeSe2S2", "space_group": "C2", "property": "Pockels effect", "method": {"name": "r²SCAN perturbation theory for χ⁽²⁾, the Raman tensors, the Born charges and the vibrations at Γ, in a clamped cell at 0 K and at low optical frequency", "program": "The DFT code, with our own scripts for combining those by Veithen, Gonze and Ghosez's formula", "known_error": "The error of these figures isn't known, since our tests against measurement counted no such run."}, "notes": ["Copper's filled 3d levels lie too high in r²SCAN, which often makes the gap far too narrow, so the electrons' response may be several times too large.", "The remaining notes are on the crystal's structure and ground state.", "r²SCAN puts Cu's and Ag's filled d levels too high, so such a compound's gap is typically 0.6 to 1.1 eV too narrow, and can close."], "caution": "Some of these results are doubtful; see the notes after them.", "values": {"largest_r_pm_per_V": null, "largest_n3r_pm_per_V": null, "largest_n3r_over_the_permittivity_along_the_field_pm_per_V": null}, "structure": {"cell": {"a": 12.092, "b": 5.626, "c": 5.64, "beta": 117.02}, "sites": [["Cu", "4c", 0.2505, 0, 0.2798], ["Cd", "2a", 0, 0.4955, 0], ["Ge", "2b", 0, 0.015, 0.5], ["Se", "4c", 0.1381, 0.7775, 0.8663], ["S", "4c", 0.1313, 0.2344, 0.4021]], "relaxed_in": "r²SCAN", "starting_structure": "a calculated one from the Open Quantum Materials Database"}, "ground_state": {"method": "r²SCAN", "program": "dft", "energy_above_hull_meV_per_atom": 12, "magnetic_order": "none"}, "notes_on_the_results": {"notes": ["This run failed a check, so its figures are only in these notes, as calculated, and aren't given as values. In r²SCAN the least direct gap is only 0.44 eV, under our limit of 0.7 eV, below which a response of third order depends strongly on the gap, and may not be converged.", "The electrons' response keeps r²SCAN's own gap, which is about 0.4 eV on its k-mesh, though a mesh can miss the band edges. The cell is clamped, as above its acoustic resonances, so the part that a piezoelectric strain adds is left out.", "r in pm/V, with its electrons' and its ions' parts in brackets, and x along a, y along b and z normal to both: r₃₂ = +6.22 (+4.85, +1.37), r₄₃ = +5.63 (+5.20, +0.44), r₁₂ = −4.88 (−4.34, −0.54), r₆₁ = −4.63 (−4.41, −0.22), r₅₂ = +4.31 (+3.46, +0.86), r₆₃ = +3.93 (+3.33, +0.60), and the other independent entries are smaller.", "The largest coefficient for any polarisation of the light and direction of the field is 8.75 pm/V, for light polarised at θ = 39° from z and φ = 65° from x, and a field at θ = 45° from z and φ = 71° from x. The clamped permittivity along that field is 12.6.", "Of that coefficient, taken as positive, the electrons give +7.48 pm/V and the ions +1.27. The ions' largest parts come from the vibrations at 175 cm⁻¹ (+1.06 pm/V, with its kinetic energy 73% on Se and 19% on Cu), 227 cm⁻¹ (−0.84 pm/V, with 59% on Se, 30% on Ge and 11% on S) and 335 cm⁻¹ (+0.76 pm/V, with 81% on S and 18% on Ge).", "The electrons' refractive index n at low frequency is 3.051 for light polarised at θ = 38° from z and φ = 180° from x; 3.069 along b; 3.222 at θ = 52° from z and φ = 0° from x (x lies along a, and z is normal to a and b). A field E changes the refractive index n by −n³rE/2.", "The product n³r reaches 271 pm/V, for about the same light and field as r.", "The ratio of n³r to the clamped permittivity along the field reaches 21.5 pm/V, for about the same light and field as r."]}, "run_times": {"this_property": ["r²SCAN DFPT Raman tensors and χ⁽²⁾ with their ground state (8 atoms, 4×4×4 k-mesh, 8×8×8 k-mesh for the density and further k-points of its own for the field's response): 11 min on 16 vCPUs (AMD EPYC).", "r²SCAN DFPT Γ-point phonons, permittivity and Born charges with their ground state (8 atoms, 240 k-points, further k-points of its own for the field's response): 2.3 min on 16 vCPUs (AMD EPYC).", "Together these used 3.7 vCPU-hours."]}}